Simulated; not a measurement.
{"formula": "Cu3Zn4Al", "space_group": "C2/m", "property": "orbital make-up of the electronic states", "method": {"name": "r²SCAN, with Löwdin's projections of the states", "program": "our DFT code", "known_error": "In our tests on 61 crystals, our DFT code and VASP agreed within 0.05 eV on a centre and 1 point on a share nine times in ten, but another choice of orbitals often changes a share by 10 to 60% of itself, and typically moves a centre by 0.1 eV, or by 0.3 for an early metal's d and 0.7 for a metal's p."}, "notes": ["Our DFT code projects the states on free atoms' orbitals, made orthogonal by Löwdin's method, and our own script averages over energy, so counts and shares are approximate.", "A shell's centre is the mean energy of the middle 80% of its filled states, over all its element's atoms, and its marks are the means around their 10% and 90% points. Its count includes its share of the bonds, so a formally empty shell has one too.", "In our tests against measurement (in arXiv:1505.05245 and arXiv:2007.11150), r²SCAN put the d states of Zn and Cd 1.6 to 3.2 eV too high.", "Energies are from the Fermi level, and states are counted down to −12 eV, or −17 for Zn 3d and Al 3p. A shell may have gaps between its marks, so its centre is a mean and needn't be a level. Weight in a distant band can pull a mark far out, and the centre too.", "Densities of states are of both spins, and are converged to about 5%, except beside narrow peaks and in dips. Those at the Fermi level are averaged over about 0.1 eV, so beside a steep edge they take in its tail."], "caution": "Some of these results are doubtful; see the notes after them.", "structure": {"cell": {"a": 17.383, "b": 2.811, "c": 4.337, "beta": 102.87}, "sites": [["Cu", "2a", 0, 0, 0], ["Cu", "4i", 0.1235, 0, 0.5216], ["Zn", "4i", 0.2529, 0, 0.2553], ["Zn", "4i", 0.3768, 0, -0.0279], ["Al", "2d", 0, 0.5, 0.5]], "relaxed_in": "r²SCAN", "starting_structure": "a calculated one from the Alexandria database"}, "values": {"filled_shells": {"Cu 3d": {"electrons_per_atom": 9.8, "centre_eV": -3.83, "lower_mark_eV": -5.0, "upper_mark_eV": -2.9}, "Zn 3d": {"electrons_per_atom": 10.0, "centre_eV": -8.08, "lower_mark_eV": -8.7, "upper_mark_eV": -7.5}, "Al 3p": {"electrons_per_atom": 3.0, "centre_eV": -4.38, "lower_mark_eV": -8.5, "upper_mark_eV": -1.0}}, "states_at_the_fermi_level_per_eV_per_atom": 0.18, "mean_states_per_eV_per_atom_in_ranges_from_the_fermi_level": {"−1.5 to 0 eV": 0.24, "−0.3 to 0 eV": 0.2, "0 to 0.3 eV": 0.18, "0 to 1.5 eV": 0.22}, "shares_at_the_fermi_level_percent": {"Al 3p": 16, "Cu 3d": 10, "Zn 3d": 1, "the rest": 73}, "states_at_the_fermi_level_per_eV_per_atom_of_its_element": {"Cu 3d": 0.05, "Zn 3d": 0.005, "Al 3p": 0.23}}, "ground_state": {"method": "r²SCAN", "program": "our DFT code", "energy_above_hull_meV_per_atom": 37, "magnetic_order": "none"}, "notes_on_the_results": {"notes": ["Within 1.5 eV of the Fermi level the density of states, per eV and atom and averaged over about 0.1 eV, is highest (0.31) at the lower end of that range. Within 1.5 eV of the Fermi level it is lowest (0.18) at +0.35 eV.", "The rest of the states lies in shells that aren't named, such as most elements' outer s, or in no orbital, as between the atoms. At the Fermi level it is so large that the named shells are a poor description. Most metals' empty p shells aren't projected on, so their neighbours' counts and shares take in part of that weight."]}, "run_times": {"this_property": ["Our DFT code, r²SCAN single point with density of states (8 atoms, 1,521 k-points, 9,216-point k-mesh for the density of states): 64 s on 16 vCPUs (AMD EPYC)."]}}